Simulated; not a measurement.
{"formula": "CsCeZnS3", "space_group": "Cmcm", "property": "refractive index and optical absorption", "method": {"name": "r²SCAN+rVV10 by independent particles, moved to HSE06's gap, without excitons, local fields, phonons or spin–orbit coupling", "program": "dft", "known_error": "We have no test on magnets, and in our tests on 54 other crystals with direct gaps over 1.2 eV, it missed the refractive index measured below the gap by 3% on average."}, "notes": ["Spin–orbit coupling, which is left out, splits a partly filled f shell, and may change the gap and this spectrum markedly.", "The onsets share the error of HSE06's gap. We have no test on such magnets, and in our tests on 44 magnetic insulators of 3d metals HSE06 missed the measured gap by 0.7 eV on average.", "The remaining notes are on the crystal's structure and ground state.", "r²SCAN leaves the 4f electron of trivalent Ce at the Fermi level, which can make an insulator a metal. A partly filled 4f shell has several states in r²SCAN, and a calculation can end in one that is up to 0.1 eV per atom above the lowest.", "r²SCAN+rVV10 can choose the wrong magnetic order, or give one to a crystal that really has none."], "caution": "Some of these results are doubtful; see the notes after them.", "structure": {"cell": {"a": 4.134, "b": 15.169, "c": 10.957}, "sites": [["Cs", "4c", 0, 0.2614, 0.25], ["Ce", "4a", 0, 0, 0], ["Zn", "4c", 0, 0.5411, 0.25], ["S", "4c", 0, 0.9503, 0.25], ["S", "8f", 0, 0.3813, 0.5694]], "relaxed_in": "r²SCAN+rVV10", "starting_structure": "a calculated one from the Alexandria database"}, "values": {"refractive_index_at_long_wavelengths": 2.0, "electronic_permittivity": 4.02, "refractive_index_at_589_nm": 2.05, "refractive_index_at_589_nm_by_polarisation": {"along a": 2.09, "along b": 1.98, "along c": 2.08}, "birefringence_at_long_wavelengths": 0.094, "birefringence_at_589_nm": 0.107, "abbe_number": 29, "onset_of_direct_absorption_at_1_per_μm_eV": 3.32, "onset_above_band_gap_eV": 0.05, "onset_of_direct_absorption_at_10_per_μm_eV": 5.55, "direct_absorption_at_589_nm_per_μm": 0, "efficiency_of_an_ideal_solar_cell_0.5_μm_thick_by_direct_absorption_percent": 1.4}, "ground_state": {"method": "r²SCAN+rVV10", "program": "dft", "energy_above_hull_meV_per_atom": 0, "magnetic_order": "antiferromagnetic"}, "notes_on_the_results": {"notes": ["Every transition is moved up by 2.25 eV, which makes the least direct gap 3.28 eV, as in HSE06. That is also its band gap.", "The transition across r²SCAN+rVV10's least direct gap is forbidden or nearly so: its Kane energy 2|p|²/m is under 0.01 eV. The first transition at that point whose mean Kane energy is 1 eV or more lies 2.93 eV higher.", "Some polarisation reaches 1 per μm at 3.31 eV, and at 3.85 eV all of them do, a spread of 0.54 eV. By axis, it is first reached at 3.31 eV along a, 3.84 eV along b and 3.32 eV along c.", "Up to 10 eV, the mean ε₂, smoothed, has peaks of 0.24 at 4.0 eV, 6.3 at 7.2 eV and 7.1 at 9.3 eV.", "The shift exceeds the gap that it corrects, so the strength of the absorption near the edge is uncertain. Where that absorption is strong, the index is uncertain too, even at long wavelengths. In a magnet one shift for all transitions is crude, and those within an ion's own shell, which colour many such crystals, are missing. r²SCAN+rVV10 misplaces the f levels of Ce, so the transitions from or to them are unreliable.", "The remaining notes are on the crystal's structure and ground state.", "Beside the open 4f shell of trivalent Ce, the gap in r²SCAN+rVV10 usually opens at the 4f levels, and one of this size was typically a third of HSE06's in our tests."]}, "run_times": {"this_property": ["HSE06 single point with band energies (24 atoms, 12 k-points, bands at 5 k-points, spin-polarised): 8.5 min on 32 vCPUs (Intel Xeon).", "r²SCAN+rVV10 single point with independent-particle optics, 2 runs (24 atoms, 72 k-points, spin-polarised): 91 s (1 k-point for the optics, 86 empty bands) and 32 min (169 empty bands) on 16 vCPUs.", "Together these used 14 vCPU-hours."]}}